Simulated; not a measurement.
{"film": "amorphous Ga–Zn oxide (Ga:Zn = 1:2)", "defect": "a proton", "series": "Protons in whole cells of amorphous In–Ga–Zn oxides, from film to film", "method": "Plane-wave PAW DFT in our DFT code, at the one k-point (¼, ¼, ¼) and at the film's own fixed lattice. r²SCAN found the structures, with the middle of a smooth cutoff at 330 eV in the searches and then at 540 eV. HSE06, DD-PBE0 and HISS are single points at those structures, at 510 eV. DD-PBE0 has 1/ε∞ = 0.302 of exact exchange, by the film's calculated ε∞, and HISS is a double range-separated hybrid. An even number of electrons was relaxed without spin, and then tested for a lower magnetic state in r²SCAN, but not in the hybrids. \"HSE06, relaxed\" has each structure converged again in HSE06. The search alone was at the k-point (½, ½, ½). A site is named by the metals about its O in the perfect film. The proton was relaxed from three starts on every O, and from more on the lower ones, with no anneal of the film. The hydride was relaxed in holes throughout the cell, and again about the lowest. A minimum or a hop wasn't kept if its atoms that move over 0.5 Å are 20 or more, and form a chain across the cell, and so join their own images. A glass can relax for good when it's disturbed. So at low or limiting minima the defect was undone and the film relaxed, and any gain of over 0.05 eV was added back there, and at each minimum that is nearer to that film than to the first. That test can miss a gain, so a low site may still owe some of its depth to one. It can also find a gain that a form hadn't taken, which puts that form too high. At −1, H was also searched throughout the cell as a hydroxyl beside two electrons that metals trap, mostly by drawing two metals together as the O between them made way. That search was at (¼, ¼, ¼), and passed over any form whose undoing left the glass itself lower. Each such form has its own correction for images. It had no hops, so how fast it arises is unknown. Hops between those minima were then tried in rounds, the likeliest to carry the flow first, by nudged elastic bands or from guessed saddles, and each saddle was converged and relaxed down both sides. It gets the lesser of their gains, and lies no lower than either. A converged elastic band also joins its own ends, at its top, and a low one that failed to was run longer, with twice the images. A band can step over a narrow saddle or a gain, or pass through a minimum or a hop that spans the cell, and so may join its ends too low. The search paired only minima whose O lie within 3.5 Å in the perfect film, and tried at most two hops between two O. But the film can shift two O together, so a last stage also allowed pairs whose O lie further apart, and any hop that was guessed to be low. It tried those that were likely to lower the way across, in up to six rounds. The long-range barrier is the top of the lowest way that was found from a site to its own periodic image, over the cell's lowest site, without the zero-point energy. The diffusivity D is that of one defect in equilibrium on the whole periodic network, as the mean of three axes. The search aims at the lowest way in any direction, so D is often that of one channel, which repeats from cell to cell. Rates are from harmonic transition-state theory with quantum modes and no thermal expansion, times Skodje and Truhlar's tunnelling factor for a parabolic barrier. A prefactor is one saddle's rate divided by exp(−barrier/kT), so it includes the zero-point energy, which the barrier leaves out. Every method's rate has r²SCAN's prefactor, in which any other mode within 15 cm⁻¹ of zero counts as 15. The modes are the whole cell's, at the search's settings. A site's share of the time includes its vibrations' free energy, and a rate from the lowest site counts only for that site's share. Only the sites and saddles that matter most were converged at 540 eV, and have their own hybrids and modes. The rest keep the search's energies, moved as those moved on average, though a hybrid can reorder them by a few tenths of an eV. A linear fit of ours, of the hybrids' energies to interatomic distances, then picked any further minima of charge +1 that a hybrid might put under the lowest, and up to three of those were converged too. One was passed over if it lay in another relaxed film, or if its own or a neighbour's undoing showed a gain in r²SCAN, or by that fit one of over half its depth in a hybrid. No value is the fit's. It also picked saddles to converge, where their assumed heights made a hybrid's way across seem too low or too high. A step's free energy is never taken as lower than that of either end. Where unconverged minima more than halved D in that way, the weightiest were converged too. A missed hop would make D too low, and a missed deeper site too high. A real film also has rarer and deeper sites than one cell, and other defects that trap, so fewer defects should move more slowly there. A formation energy has the Fermi level at the same method's conduction edge, with the atoms at rest, counts O from ½O₂ and H from ½H₂, and has Kumagai and Oba's correction for a charge's images, as the mean over the cell's converged structures at that charge. The level is the Fermi level at which the lowest forms that were found at the two charges tie, wherever they lie in the cell. It's counted from that edge, so one in the gap is negative. D at the edge is for the Fermi level at the conduction edge, if the proton freely becomes the cell's lowest hydride or, where that was searched, its lowest hydroxyl beside two trapped electrons, which are assumed not to move. It counts H's own three modes in each. A hydride can in fact hop, which may raise it by several decades where the (+1/−1) level is in the gap, while a lower form at −1 would lower it. In, Ga and Zn count as bonded to O within 2.65, 2.35 and 2.5 Å, and to H within 2.45, 2.2 and 2.25. A bond to O is broken or made if it passes that by 0.15 Å on both sides.", "film's_making": "The film is modelled by 7 cubic, periodic and stoichiometric cells of 156 atoms, with no surface and no hydrogen of their own. A learned potential cooled each from a melt, at 30 K/ps from 1,900 to 700 K, at no pressure. Most compositions were cooled more slowly, but those like this one then tend to crystallise. 1 more of this film's cells was dropped for beginning to crystallise. r²SCAN relaxed the cells to zero pressure, though a cube keeps a shear stress of about 1 GPa, and aged them: it put a vacancy (neutral, and +2) or a proton at each O, or a hydride beside each metal atom, relaxed, undid that and relaxed again, and kept any form that was over 0.04 eV lower with no O–O or metal–metal bond. A wider search can still find lower ones. A sputtered or ALD film isn't made so, and its structure may differ.", "known_errors": "In six cells of different compositions, r²SCAN's search went on with more starts at every O and about 70% more hops, but within its limits on which minima it pairs. That moved the barrier by at most 0.04 eV (3%), and D at 300 °C by at most 0.4 of a decade. An anneal by a learned potential, of 32 ps at up to 900 K, then led to a deeper site in two, by 0.12 and 0.18 eV (9 and 15% of the barrier, and about a decade in D), or in all six, by up to 0.5, if changes that span the cell count. In 14 cells the lowest site and the two weightiest saddles were converged again in a cell eight times as large, in r²SCAN at the lower cutoff and with no new search. The heights of 27 saddles moved by 0.12 eV (root mean square; 9% of the mean barrier), and by up to 0.3, while 1 didn't converge. None of those cells was of lowered density. Some of a site's depth in a hybrid may be a gain of the film's that r²SCAN lacks. The remaining tests were of single hops in such films. At the full cutoff and with opposite finite differences, 12 hops' r²SCAN prefactors moved by 0.08 of a decade (root mean square; 20%), but the harmonic approximation itself wasn't tested. At the same structures, 31 r²SCAN barriers differed in VASP by 0.05 eV (root mean square; 6%). Against the RPA at the same structures, 36 barriers of defects with H were on average 12% lower in r²SCAN, and 7 to 8% in HSE06 and DD-PBE0, while HISS's scattered by 12%. For 24 of bare vacancies, the root mean square difference was 5% in HSE06 and DD-PBE0, 10% in r²SCAN and 14% in HISS.", "lab_check": "For H⁺ in crystalline In₂O₃, HSE06's diffusivity at 450 °C was 6 times the measured one, within our bar of 30 times, but its activation energy was 44% (0.21 eV) too high, which misses our bar of 25%. In amorphous InGaZnO₄, HSE06's diffusivity (a geometric mean of eight cells) was off from four measured ones by a factor of 12 (from the logarithms' root mean square), within the bar of 30, being about 12 times too low at 100 °C and 19 times too high at 400. Its activation energy was 54% (0.44 eV) over the slope through those four, which misses the bar of 25%, and the other methods' were 46 to 68% over. The search was widened after the first comparison, in which HSE06 had a factor of 14 and 61%. The four are from one study, by way of a later paper's figure, of films rich in H whose ratio we took to be 1:1:1, and don't lie on one line: deuterium's slope up to 200 °C is 0.89 eV, and H's from 300 °C is 1.29. In crystalline ZnO, where we set no bar as measured slopes disagree, HSE06's diffusivity at 300 °C was about 85 times two measured ones, which traps may lower. Models of films' anneals and transistors' drift that were built on like calculations have missed their tests against measurements.", "cell": {"name": "cell 2", "atoms": "Ga24 Zn48 O84", "side_Å": 12.45, "film's_density_g/cm³": 5.14, "defects_per_cm³": "5e+20"}, "search": "384 relaxations and 366 tried hops (6 of them in the last stage) gave 403 minima and 303 saddles that were kept. Of those, 5 sites and 10 tops were converged at 540 eV and kept, which in r²SCAN at 300 °C have 100% of the defect's time and 92% of the resistance. The main ones are given.", "lowest_sites": [{"site": "O 138 (GaZn2)", "hydrogen": [{"nearest_O_Å": 0.97, "next_O_Å": 2.01, "between_those_O_Å": 2.92, "nearest_O's_metals": "Zn at 1.93 Å (4 O), Zn at 2.00 Å (4 O)", "Bader_charge_e": 0.6}], "film's_change": {"furthest_move": "Ga by 1.41 Å", "move_over_0.5_Å": "1 Ga, 1 O and 1 Zn", "bonds_broken": "1 Ga–O and 2 Zn–O", "bonds_made": "1 Ga–O and 2 Zn–O"}, "over_the_lowest_eV": {"r²SCAN": 0.0, "HSE06": 0.0, "DD-PBE0": 0.0, "HISS": 0.0, "HSE06, relaxed": 0.0}, "share_of_the_defect's_time_in_r²SCAN": {"100 °C": "17%", "400 °C": "12%"}}, {"site": "O 138 (GaZn2)", "hydrogen": [{"nearest_O_Å": 0.967, "next_O_Å": 2.16, "between_those_O_Å": 2.86, "nearest_O's_metals": "Zn at 1.92 Å (4 O), Zn at 1.98 Å (4 O)", "Bader_charge_e": 0.59}], "film's_change": {"furthest_move": "Ga by 1.43 Å", "move_over_0.5_Å": "2 Ga, 4 Zn and 1 O", "bonds_broken": "1 Ga–O and 4 Zn–O", "bonds_made": "2 Ga–O and 4 Zn–O"}, "over_the_lowest_eV": {"r²SCAN": 0.03, "HSE06": 0.05, "DD-PBE0": 0.08, "HISS": 0.14, "HSE06, relaxed": 0.05}, "share_of_the_defect's_time_in_r²SCAN": {"100 °C": "80%", "400 °C": "75%"}}], "lowest_way_across_in_r²SCAN": {"steps": 19, "sites": "O 78 (GaZn3), O 124 (GaZn2), O 117 (Zn4), O 138 (GaZn2), O 135 (Zn4), O 78 (GaZn3)"}, "limiting_steps": [{"step": "the proton moves to another O", "top": "a saddle", "sites": ["Zn4", "GaZn3"], "H_moves_Å": 0.75, "film's_change": {"furthest_move": "Zn by 1.04 Å", "move_over_0.5_Å": "1 Zn", "bonds_made": "2 Zn–O"}, "hydrogen": [{"nearest_O_Å": 1.161, "next_O_Å": 1.26, "between_those_O_Å": 2.4, "nearest_O's_metals": "Ga at 1.89 Å (4 O), Zn at 1.99 Å (4 O), Zn at 2.09 Å (4 O)", "Bader_charge_e": 0.61}], "atoms_within_3.5_Å_of_the_moving_H_xyz": "H 0.00 0.00 0.00; O 0.77 0.53 -0.68; O -0.62 -0.81 0.73; Zn 1.63 -1.12 0.01; Zn -2.11 0.54 0.39; Ga 1.35 2.05 0.28; Zn -0.40 0.46 -2.42; O -2.17 0.55 -1.56; O 1.04 1.62 2.05; Zn -0.18 -1.06 2.66; O -1.73 2.31 1.13; O 1.50 -2.70 -1.14; Zn -1.98 -2.39 1.13; O -0.60 -1.39 -2.99; Zn -0.79 1.73 2.79", "imaginary_wavenumber_cm⁻¹": 516, "over_the_lowest_site_eV": {"r²SCAN": 1.57, "HSE06": 1.6, "DD-PBE0": 1.62, "HISS": 1.7, "HSE06, relaxed": 1.6}, "prefactor_from_r²SCAN's_lowest_site_THz": {"100 °C": 1500.0, "200 °C": 730.0, "300 °C": 450.0, "400 °C": 330.0}, "share_of_the_network's_resistance_in_r²SCAN": {"100 °C": "44%", "400 °C": "27%"}, "sets_the_barrier_in": ["r²SCAN", "HSE06", "DD-PBE0", "HISS", "HSE06, relaxed"]}, {"step": "the proton turns on its O", "top": "a saddle", "sites": ["GaZn3"], "H_moves_Å": 1.92, "film's_change": {"furthest_move": "Zn by 0.97 Å", "move_over_0.5_Å": "3 Zn", "bonds_broken": "2 Zn–O", "bonds_made": "2 Zn–O"}, "hydrogen": [{"nearest_O_Å": 0.973, "next_O_Å": 1.96, "between_those_O_Å": 2.69, "nearest_O's_metals": "Ga at 1.90 Å (4 O), Zn at 2.08 Å (4 O), Zn at 2.43 Å (4 O)", "Bader_charge_e": 0.56}], "atoms_within_3.5_Å_of_the_moving_H_xyz": "H 0.00 0.00 0.00; O 0.89 0.22 -0.34; O -0.57 -1.37 1.28; Zn 1.36 -1.51 0.72; Zn -2.00 0.00 0.90; Ga 1.37 1.67 0.80; Zn -0.58 0.03 -2.27; O -2.16 0.08 -1.05; O 1.03 1.15 2.53; O -1.71 1.81 1.62; O -0.66 -1.87 -2.51; O -0.03 1.78 -2.66; O 0.60 3.21 0.13; O 1.45 -3.11 -0.59", "imaginary_wavenumber_cm⁻¹": 74, "over_the_lowest_site_eV": {"r²SCAN": 1.45, "HSE06": 1.53, "DD-PBE0": 1.56, "HISS": 1.65, "HSE06, relaxed": 1.53}, "prefactor_from_r²SCAN's_lowest_site_THz": {"100 °C": 35.0, "200 °C": 33.0, "300 °C": 32.0, "400 °C": 31.0}, "share_of_the_network's_resistance_in_r²SCAN": {"100 °C": "44%", "400 °C": "35%"}}, {"step": "the proton turns on its O", "top": "a saddle", "sites": ["Zn4"], "H_moves_Å": 1.13, "film's_change": {"furthest_move": "Zn by 0.60 Å", "move_over_0.5_Å": "1 Zn and 1 O", "bonds_broken": "1 Zn–O", "bonds_made": "2 Zn–O"}, "hydrogen": [{"nearest_O_Å": 0.973, "next_O_Å": 2.0, "between_those_O_Å": 2.72, "nearest_O's_metals": "Zn at 1.97 Å (4 O), Zn at 2.02 Å (4 O)", "Bader_charge_e": 0.57}], "atoms_within_3.5_Å_of_the_moving_H_xyz": "H 0.00 0.00 0.00; O -0.62 -0.74 0.08; O 0.97 0.66 -1.61; Zn 1.67 -0.98 -1.06; O 0.94 1.56 1.27; Zn -2.19 0.46 -0.30; Zn -0.34 -1.27 1.97; Ga 1.35 2.06 -0.49; Zn -0.86 1.66 2.09; O -1.81 2.27 0.44; O 1.49 -1.15 2.37; Zn -0.41 0.49 -3.02; O -2.24 0.53 -2.24; O -1.56 0.04 2.88; Zn 2.06 0.68 2.63; O 3.30 -0.85 -0.14", "imaginary_wavenumber_cm⁻¹": 166, "over_the_lowest_site_eV": {"r²SCAN": 1.41, "HSE06": 1.44, "DD-PBE0": 1.47, "HISS": 1.54, "HSE06, relaxed": 1.44}, "prefactor_from_r²SCAN's_lowest_site_THz": {"100 °C": 46.0, "200 °C": 44.0, "300 °C": 43.0, "400 °C": 43.0}, "share_of_the_network's_resistance_in_r²SCAN": {"100 °C": "8%", "400 °C": "11%"}}], "long-range_barrier_eV": {"r²SCAN": 1.57, "HSE06": 1.6, "DD-PBE0": 1.62, "HISS": 1.7, "HSE06, relaxed": 1.6}, "its_range_across_methods": {"eV": 0.13, "percent_of_their_mean": 8}, "that_barrier_plus_the_lowest_site's_formation_energy_eV": {"r²SCAN": 0.29, "HSE06": 0.55, "DD-PBE0": 1.05, "HISS": 0.93, "HSE06, relaxed": 0.56}, "level_(+1/−1)_between_the_lowest_forms,_with_H⁻_alone_at_−1,_from_the_conduction_edge_eV": {"r²SCAN": 1.01, "HSE06": 0.79, "DD-PBE0": 0.27, "HISS": 0.38, "HSE06, relaxed": 0.77}, "that_level_with_the_lower_of_H⁻_and_a_hydroxyl_beside_two_trapped_electrons_eV": {"r²SCAN": 0.85, "HSE06": 0.65, "DD-PBE0": 0.17, "HISS": 0.38, "HSE06, relaxed": 0.62}, "methods_agree_on_that_one's_sign": true, "diffusivity": {"100 °C": {"log10_of_D_in_cm²/s": {"r²SCAN": -21.4, "HSE06": -22.1, "DD-PBE0": -22.2, "HISS": -23.2, "HSE06, relaxed": -22.1}, "range_in_decades": 1.8, "log10_of_D_at_the_edge": "the same", "proton's_over_deuteron's_in_r²SCAN": 2.1}, "200 °C": {"log10_of_D_in_cm²/s": {"r²SCAN": -17.4, "HSE06": -17.8, "DD-PBE0": -18.0, "HISS": -18.6, "HSE06, relaxed": -17.8}, "range_in_decades": 1.3, "log10_of_D_at_the_edge": "the same", "proton's_over_deuteron's_in_r²SCAN": 1.8}, "300 °C": {"log10_of_D_in_cm²/s": {"r²SCAN": -14.7, "HSE06": -15.1, "DD-PBE0": -15.2, "HISS": -15.7, "HSE06, relaxed": -15.1}, "range_in_decades": 1.0, "log10_of_D_at_the_edge": "the same", "proton's_over_deuteron's_in_r²SCAN": 1.6}, "400 °C": {"log10_of_D_in_cm²/s": {"r²SCAN": -12.9, "HSE06": -13.2, "DD-PBE0": -13.3, "HISS": -13.7, "HSE06, relaxed": -13.2}, "range_in_decades": 0.8, "log10_of_D_at_the_edge": "the same", "proton's_over_deuteron's_in_r²SCAN": 1.5}}, "Arrhenius_fit_of_D": {"activation_energy_eV": {"r²SCAN": 1.42, "HSE06": 1.47, "DD-PBE0": 1.49, "HISS": 1.58, "HSE06, relaxed": 1.47}, "log10_of_D0_in_cm²/s": {"r²SCAN": -2.2, "HSE06": -2.2, "DD-PBE0": -2.1, "HISS": -1.9, "HSE06, relaxed": -2.2}}, "notes": ["The defect was undone at 63 minima of charge +1, and gains of up to 0.34 eV were added back at 51 of all 403.", "At 1 of the sites and tops that matter the run at the full cutoff failed or moved away, so the search's energy stands in."], "run_times": ["rough r²SCAN relaxations of a search, in our DFT code, 66 runs (156 atoms): 32 to 305 s each on 4 vCPUs (AMD EPYC, Intel Xeon).", "rough r²SCAN searches for saddles, from guesses or nudged elastic bands, with their descents, in our DFT code, 297 runs (157 atoms): 87 to 3,597 s each on 4 vCPUs (AMD EPYC, Intel Xeon).", "rough r²SCAN nudged elastic bands with twice the images, and their saddles and descents, in our DFT code, 2 runs (157 atoms): 858 to 895 s each on 8 vCPUs (AMD EPYC).", "rough r²SCAN searches for saddles, from guesses or nudged elastic bands, with their descents, in our DFT code, 6 runs (157 atoms): 182 to 649 s each on 8 vCPUs (AMD EPYC, Intel Xeon).", "rough r²SCAN relaxations of a search, in our DFT code, 3 runs (156 atoms): 81 to 356 s each on 8 vCPUs (Intel Xeon).", "r²SCAN relaxation and single point, in our DFT code, 5 runs (157 atoms): 178 to 369 s each on 8 vCPUs (AMD EPYC, Intel Xeon).", "single points in HSE06, DD-PBE0, HISS, with the search for lower states, in our DFT code, 10 runs (157 atoms): 38 to 48 s each on one H100.", "HSE06 relaxation and single point, in our DFT code, 4 runs (157 atoms): 302 to 559 s each on 16 vCPUs (AMD EPYC).", "the whole cell's rough r²SCAN force constants, by finite differences, in our DFT code, 15 runs (157 atoms): 106 to 131 s each on one H100.", "single points in HSE06, DD-PBE0, HISS, with the search for lower states, in our DFT code, 5 runs (157 atoms): 536 to 984 s each on 16 vCPUs (AMD EPYC).", "the whole cell's rough r²SCAN force constants, by finite differences, in our DFT code (157 atoms): 6,323 s on 4 vCPUs (AMD EPYC).", "HSE06 relaxation and single point, in our DFT code (157 atoms): 22 s on one H100.", "r²SCAN saddle search and single point, in our DFT code, 10 runs (157 atoms): 217 to 1,272 s each on 8 vCPUs (AMD EPYC, Intel Xeon).", "HSE06 saddle search and single point, in our DFT code, 7 runs (157 atoms): 24 to 30 s each on one H100.", "HSE06 saddle search and single point, in our DFT code, 3 runs (157 atoms): 485 to 1,439 s each on 16 vCPUs (AMD EPYC, Intel Xeon).", "the molecule H₂ in each method, in our DFT code (2 atoms): 42 s on one H200."]}